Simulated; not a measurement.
{"formula": "PbBrCl", "space_group": "Pnma", "property": "spin–orbit splittings at the band edges", "method": {"name": "r²SCAN with spin–orbit coupling", "program": "dft", "known_error": "In our tests on 11 semiconductors with no atom heavier than tellurium, r²SCAN's split-off energies were typically 5% under the measured ones (in Carrier and Wei, arXiv:cond-mat/0403409), while its gaps are usually too narrow, and its spin splittings have had only one test against measurement (Sakano et al., arXiv:1205.3005)."}, "notes": ["The bands, and so the gap, were made self-consistent with spin–orbit coupling, with no atom moved.", "The crystal has an inversion, which with time reversal keeps every level twofold, so no band's spins are split.", "Coordinates of k are in the reciprocal axes of the conventional cell.", "The remaining notes are on the crystal's structure and ground state.", "Without spin–orbit coupling, the gap in r²SCAN+rVV10 of a halide of Tl or Pb is typically about 10% too narrow.", "With spin–orbit coupling a gap in r²SCAN+rVV10 is usually too narrow, so it needn't be nearer the real one than the gap without."], "caution": "The crystal's structure or ground state is in some doubt; see the notes after the results.", "values": {"r²SCAN_gap_without_the_coupling_eV": 3.91, "r²SCAN_gap_with_the_coupling_eV": 3.2, "valence_top_at": "near k = (0, 0.42, 0)", "conduction_bottom_at": "Γ", "valence_spin_splitting_meV": 0, "valence_spin_splitting_coefficient_α_eV_Å": 0, "conduction_spin_splitting_meV": 0, "conduction_spin_splitting_coefficient_α_eV_Å": 0}, "structure": {"cell": {"a": 7.755, "b": 4.572, "c": 9.179}, "sites": [["Pb", "4c", 0.247, 0.25, 0.1045], ["Br", "4c", 0.4719, 0.25, 0.8318], ["Cl", "4c", 0.3585, 0.25, 0.4318]], "relaxed_in": "r²SCAN+rVV10", "starting_structure": "a calculated one from the Materials Project"}, "ground_state": {"method": "r²SCAN+rVV10", "program": "dft", "energy_above_hull_meV_per_atom": 0, "magnetic_order": "none"}, "notes_on_the_results": {"notes": ["Without the coupling, neither edge is a threefold level that lies clear of the other bands, so no split-off energy is given.", "The remaining notes are on the crystal's structure and ground state.", "Learned potentials relaxed some other structures of this formula and put them higher, and DFT didn't calculate them, so one may still be lower."]}, "run_times": {"this_property": ["r²SCAN single point, 2 runs (12 atoms): 8 s (45 k-points) and 11 s (112 k-points) on 4 vCPUs (AMD EPYC).", "r²SCAN single point with band energies (12 atoms, 45 k-points, bands at 68 k-points): 8 s on 16 vCPUs (AMD EPYC).", "r²SCAN single point with band energies, 3 runs (12 atoms, 45 k-points): from 11 s (bands at 10 k-points) to 14 s (bands at 49 k-points) on 4 vCPUs (AMD EPYC), summing to 38 s.", "r²SCAN+SOC single point with band energies (12 atoms, 45 k-points, with a search for the band edges over many further k-points): 17 s on 16 vCPUs (AMD EPYC).", "Together these used 10 vCPU-minutes."]}}